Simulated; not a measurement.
{"material": "Cu(111) on TiO₂-ended SrTiO₃(001) (cubic perovskite structure)", "family": "metal films on oxides and halides", "design": {"metal": "Cu(111)", "substrate": "SrTiO3(001):TiO2"}, "interface": "Cu(111) on TiO₂-ended SrTiO₃(001) (cubic perovskite structure)", "metal_structure": "fcc", "model": "A clean film on a clean face, at 0 K. It is strained to a common cell with at least six of its atoms to a layer, and never to a smaller one or a multiple of that, even where the two lattices match, so it usually meets the face at many different sites. The work of adhesion is the work to part them, or twice the metal's surface energy if that is less. The contact angle follows from it by the Young–Dupré equation.", "method": "r²SCAN+rVV10 with PAW at 450 eV, in the DFT code. The learned potential PET-MAD searched for the face's reconstruction and the film's placing, and DFT relaxed the lowest that it found, with the ceramic's lower half held and the film's outer layers rigid. There is no dipole correction. Each material's crystal and surface energy, and an insulator's band edges, were calculated once beforehand, and aren't among this design's timed runs.", "check_against_measurements": {"summary": "The work of adhesion was compared with published wetting, mostly read at second hand (Harding 1970, Ogino 1973, Li 1992, Gladkikh 2015, and others). Nearly all is of liquid drops, whose works were divided by 0.78, the median ratio of the liquids' measured tensions to the calculated surface energies. On 46 pairs, changes were 0.73 J/m² off, against 0.84 for predicting none, but changes of substrate alone were no better than predicting none, and Fe, Co and Ni on silica came out about 1 J/m² too low. So the least change is supported only for a change of metal. A single contact angle, fitted to all pairs, does better, at 0.60. Pairs that reacted in the laboratory were left out, though some are allowed here, such as Ti on MgO. The angle was not scored, and the height and the barrier are unchecked. Three pairs that were found later, on Y₂O₃ and BaTiO₃, were missed by 0.4 to 0.6 J/m², and leave those figures nearly as they are. Only 16 of the listed crystals were compared, so the rest are unchecked, as are films of Sb, Bi and compounds.", "properties": {"work of adhesion": {"bar": "missed, with an error in a change of 0.73 J/m² where at most 0.45 was allowed, and 73% of signs right where 80% were needed", "least_change_taken_as_resolved": "0.8 J/m²"}}, "failed": {"a work of adhesion's change between two substrates": "an error in a change of 0.68 J/m², against a bar of 0.45 and 0.60 for predicting no change"}}, "known_limit": "The work to part is the strained film's, while the metal's surface energy is the unstrained one. The contact angle, the cap on the work of adhesion and any interface energy therefore mix the two, and may be biased where the strain changes the film's area by over 5%, as it does in this cell. The size of that bias wasn't calculated.", "warnings": ["A barrier below about 1 eV may be no barrier at all, since r²SCAN's Fermi level stops near its own conduction edge, which lies up to 0.8 eV below HSE06's.", "There is no Hubbard U, and no spin unless the metal is a magnet, so electrons that pass to the oxide's cations are poorly described."], "work_of_adhesion_J_per_m2": 1.02, "work_to_part_J_per_m2": 1.02, "work_to_part_before_sides_relax_J_per_m2": 1.41, "work_to_part_by_PET_MAD_J_per_m2": 0.61, "contact_angle_degrees": 117, "metal_surface_energy_J_per_m2": 1.85, "ceramic_surface_energy_mean_of_both_faces_J_per_m2": 1.43, "first_layer_above_highest_ceramic_atom_angstrom": 2.28, "first_layer_to_nearest_ceramic_atom": {"Cu–Sr": {"least_angstrom": 3.92, "mean_angstrom": 4.61}, "Cu–O": {"least_angstrom": 2.08, "mean_angstrom": 2.65}, "Cu–Ti": {"least_angstrom": 2.74, "mean_angstrom": 2.93}}, "area_angstrom2": 75.9, "film_principal_strains": [-0.0211, -0.0581], "angle_as_laid_between_film_shortest_in_plane_bond_and_face_shortest_repeat_degrees": 12.5, "k_mesh": [3, 3, 1], "electron_barrier_with_HSE06_edges_eV": 0.33, "ceramic_HSE06_gap_on_its_mesh_eV": 3.36, "barrier_range_over_the_middle_atoms_eV": 0.3, "barrier_definition": "The bulk's HSE06 conduction edge, lined up on the electrostatic potential at the slab's middle atoms, less the slab's r²SCAN+rVV10 Fermi level. The range is the span of those atoms' line-ups. That span is between single sites of a thin, relaxed slab, and isn't the mean's error. In 101 test designs the innermost atoms alone moved the mean by at most about 0.25 eV.", "bulk_HSE06_and_r2SCAN_edges_seconds_on_16_CPUs": 19, "structure_relaxed_by_PET_MAD": {"cell_angstrom": [[3.897, 7.794, 0.0], [-7.794, 3.897, 0.0], [0.0, 0.0, 29.518]], "elements": ["Sr", "Sr", "Sr", "Sr", "Sr", "O", "O", "O", "O", "O", "Ti", "Ti", "Ti", "Ti", "Ti", "O", "O", "O", "O", "O", "O", "O", "O", "O", "O", "Sr", "Sr", "Sr", "Sr", "Sr", "O", "O", "O", "O", "O", "Ti", "Ti", "Ti", "Ti", "Ti", "O", "O", "O", "O", "O", "O", "O", "O", "O", "O", "Sr", "Sr", "Sr", "Sr", "Sr", "O", "O", "O", "O", "O", "Ti", "Ti", "Ti", "Ti", "Ti", "O", "O", "O", "O", "O", "O", "O", "O", "O", "O", "Cu", "Cu", "Cu", "Cu", "Cu", "Cu", "Cu", "Cu", "Cu", "Cu", "Cu", "Cu", "Cu", "Cu", "Cu", "Cu", "Cu", "Cu", "Cu", "Cu", "Cu", "Cu", "Cu", "Cu", "Cu", "Cu", "Cu", "Cu", "Cu", "Cu", "Cu", "Cu", "Cu", "Cu", "Cu", "Cu", "Cu", "Cu", "Cu", "Cu", "Cu", "Cu", "Cu", "Cu", "Cu", "Cu", "Cu", "Cu", "Cu", "Cu", "Cu", "Cu", "Cu", "Cu", "Cu", "Cu", "Cu", "Cu", "Cu", "Cu"], "positions_angstrom": [[-3.896, 3.898, 5.688], [-3.896, 7.795, 5.688], [-7.793, 3.898, 5.688], [0.001, 3.898, 5.688], [0.001, 7.795, 5.688], [-1.949, 5.846, 5.5], [-1.949, 9.743, 5.5], [-5.846, 5.846, 5.5], [1.948, 5.846, 5.5], [-1.949, 1.948, 5.5], [-1.947, 5.846, 7.4], [-1.947, 9.743, 7.4], [-5.844, 5.846, 7.4], [1.95, 5.846, 7.4], [-1.947, 1.949, 7.4], [-3.897, 5.846, 7.446], [-3.897, 9.743, 7.446], [0.0, 1.949, 7.446], [0.0, 5.846, 7.446], [-3.897, 1.949, 7.446], [-1.947, 3.897, 7.447], [-1.947, 7.794, 7.447], [-5.844, 3.897, 7.447], [-5.844, 7.794, 7.447], [1.95, 7.794, 7.447], [-3.897, 3.897, 9.417], [-3.897, 7.794, 9.417], [0.0, 0.0, 9.417], [0.0, 3.897, 9.417], [0.0, 7.794, 9.417], [-1.949, 5.846, 9.417], [-1.949, 9.743, 9.417], [-5.846, 5.846, 9.417], [1.948, 5.846, 9.417], [-1.949, 1.948, 9.417], [-1.97, 5.839, 11.317], [-1.97, 9.731, 11.321], [-5.861, 5.853, 11.325], [1.935, 5.835, 11.321], [-1.964, 1.948, 11.329], [-3.883, 5.847, 11.371], [-3.888, 9.754, 11.36], [0.02, 1.943, 11.372], [0.011, 5.85, 11.402], [-3.893, 1.954, 11.395], [-1.932, 3.91, 11.358], [-1.935, 7.794, 11.364], [-5.826, 3.898, 11.421], [1.965, 3.9, 11.342], [1.956, 7.796, 11.405], [-3.915, 3.888, 13.328], [-3.914, 7.779, 13.369], [-3.898, 11.681, 13.316], [-0.013, 3.892, 13.358], [-0.03, 7.77, 13.335], [-1.968, 5.868, 13.372], [-1.998, 9.672, 13.356], [-5.804, 5.933, 13.35], [1.995, 5.775, 13.348], [-1.904, 2.028, 13.304], [-2.003, 5.809, 15.242], [-1.951, 9.725, 15.218], [-5.922, 5.789, 15.219], [1.936, 5.848, 15.215], [-2.015, 1.865, 15.162], [-3.89, 5.924, 15.372], [-3.849, 9.709, 15.392], [0.022, 2.005, 15.232], [0.038, 5.906, 15.312], [-3.86, 1.982, 15.149], [-1.858, 3.923, 15.317], [-1.878, 7.802, 15.392], [-5.824, 3.916, 15.166], [1.948, 3.944, 15.392], [2.003, 7.816, 15.107], [-5.03, 12.926, 17.889], [-5.548, 10.552, 17.87], [-2.083, 15.926, 17.441], [-2.731, 13.719, 17.925], [-6.844, 14.466, 17.843], [-7.337, 12.125, 17.821], [-7.811, 9.772, 17.398], [-4.562, 15.162, 17.054], [-8.687, 16.008, 17.796], [-9.175, 13.687, 17.925], [-9.641, 11.387, 17.478], [-6.19, 16.774, 17.917], [-3.204, 11.37, 17.795], [-11.51, 12.958, 17.478], [-8.036, 18.238, 17.426], [-4.06, 13.879, 19.939], [-4.58, 11.514, 19.909], [-5.109, 9.139, 19.782], [-1.696, 14.66, 19.854], [-5.857, 15.408, 19.902], [-6.417, 13.058, 19.912], [-6.945, 10.681, 19.859], [-3.574, 16.144, 19.367], [-7.693, 16.993, 19.852], [-8.209, 14.652, 19.923], [-8.755, 12.274, 19.867], [-5.327, 17.761, 19.874], [-10.037, 16.19, 19.898], [-10.599, 13.826, 19.871], [-11.068, 11.504, 19.529], [-3.092, 14.841, 21.962], [-3.611, 12.502, 21.962], [-4.131, 10.164, 21.962], [-4.65, 7.826, 21.962], [-4.91, 16.4, 21.962], [-5.43, 14.061, 21.962], [-5.949, 11.723, 21.962], [-6.469, 9.385, 21.962], [-6.729, 17.958, 21.962], [-7.248, 15.62, 21.962], [-7.768, 13.282, 21.962], [-8.288, 10.944, 21.962], [-9.067, 17.179, 21.962], [-9.587, 14.841, 21.962], [-10.106, 12.502, 21.962], [-4.997, 12.762, 24.018], [-5.516, 10.424, 24.018], [-2.139, 15.88, 24.018], [-2.658, 13.542, 24.018], [-6.815, 14.321, 24.018], [-7.335, 11.983, 24.018], [-7.855, 9.645, 24.018], [-4.477, 15.1, 24.018], [-8.634, 15.88, 24.018], [-9.154, 13.542, 24.018], [-9.673, 11.203, 24.018], [-6.296, 16.659, 24.018], [-3.178, 11.203, 24.018], [-11.492, 12.762, 24.018], [-8.114, 18.218, 24.018]]}, "structure_relaxed_by_DFT": {"cell_angstrom": [[3.897, 7.794, 0.0], [-7.794, 3.897, 0.0], [0.0, 0.0, 29.518]], "elements": ["Sr", "Sr", "Sr", "Sr", "Sr", "O", "O", "O", "O", "O", "Ti", "Ti", "Ti", "Ti", "Ti", "O", "O", "O", "O", "O", "O", "O", "O", "O", "O", "Sr", "Sr", "Sr", "Sr", "Sr", "O", "O", "O", "O", "O", "Ti", "Ti", "Ti", "Ti", "Ti", "O", "O", "O", "O", "O", "O", "O", "O", "O", "O", "Sr", "Sr", "Sr", "Sr", "Sr", "O", "O", "O", "O", "O", "Ti", "Ti", "Ti", "Ti", "Ti", "O", "O", "O", "O", "O", "O", "O", "O", "O", "O", "Cu", "Cu", "Cu", "Cu", "Cu", "Cu", "Cu", "Cu", "Cu", "Cu", "Cu", "Cu", "Cu", "Cu", "Cu", "Cu", "Cu", "Cu", "Cu", "Cu", "Cu", "Cu", "Cu", "Cu", "Cu", "Cu", "Cu", "Cu", "Cu", "Cu", "Cu", "Cu", "Cu", "Cu", "Cu", "Cu", "Cu", "Cu", "Cu", "Cu", "Cu", "Cu", "Cu", "Cu", "Cu", "Cu", "Cu", "Cu", "Cu", "Cu", "Cu", "Cu", "Cu", "Cu", "Cu", "Cu", "Cu", "Cu", "Cu", "Cu"], "positions_angstrom": [[-3.896, 3.898, 5.688], [-3.896, 7.795, 5.688], [-7.793, 3.898, 5.688], [0.001, 3.898, 5.688], [0.001, 7.795, 5.688], [-1.949, 5.846, 5.5], [-1.949, 9.743, 5.5], [-5.846, 5.846, 5.5], [1.948, 5.846, 5.5], [-1.949, 1.948, 5.5], [-1.947, 5.846, 7.4], [-1.947, 9.743, 7.4], [-5.844, 5.846, 7.4], [1.95, 5.846, 7.4], [-1.947, 1.949, 7.4], [-3.897, 5.846, 7.446], [-3.897, 9.743, 7.446], [0.0, 1.949, 7.446], [0.0, 5.846, 7.446], [-3.897, 1.949, 7.446], [-1.947, 3.897, 7.447], [-1.947, 7.794, 7.447], [-5.844, 3.897, 7.447], [-5.844, 7.794, 7.447], [1.95, 7.794, 7.447], [-3.897, 3.897, 9.417], [-3.897, 7.794, 9.417], [0.0, 0.0, 9.417], [0.0, 3.897, 9.417], [0.0, 7.794, 9.417], [-1.949, 5.846, 9.417], [-1.949, 9.743, 9.417], [-5.846, 5.846, 9.417], [1.948, 5.846, 9.417], [-1.949, 1.948, 9.417], [-1.956, 5.828, 11.312], [-1.956, 9.72, 11.322], [-5.843, 5.845, 11.328], [1.948, 5.823, 11.318], [-1.952, 1.94, 11.332], [-3.885, 5.843, 11.352], [-3.896, 9.754, 11.349], [0.014, 1.938, 11.381], [0.006, 5.851, 11.399], [-3.901, 1.951, 11.384], [-1.938, 3.907, 11.335], [-1.946, 7.79, 11.36], [-5.833, 3.896, 11.422], [1.951, 3.9, 11.325], [1.946, 7.796, 11.413], [-3.908, 3.882, 13.322], [-3.9, 7.765, 13.387], [-3.896, 11.671, 13.313], [-0.002, 3.878, 13.355], [-0.031, 7.761, 13.339], [-1.969, 5.833, 13.36], [-2.0, 9.655, 13.341], [-5.754, 5.95, 13.328], [2.002, 5.752, 13.336], [-1.927, 2.065, 13.296], [-1.984, 5.794, 15.23], [-1.937, 9.725, 15.207], [-5.931, 5.77, 15.196], [1.944, 5.836, 15.195], [-2.002, 1.861, 15.16], [-3.879, 5.899, 15.371], [-3.855, 9.698, 15.378], [0.031, 1.935, 15.124], [0.036, 5.904, 15.298], [-3.861, 1.973, 15.144], [-1.82, 3.904, 15.365], [-1.882, 7.788, 15.349], [-5.82, 3.897, 15.115], [1.929, 3.93, 15.378], [1.988, 7.807, 15.071], [-5.041, 12.904, 17.846], [-5.558, 10.541, 17.851], [-2.111, 15.925, 17.425], [-2.735, 13.698, 17.889], [-6.863, 14.456, 17.812], [-7.345, 12.124, 17.786], [-7.833, 9.776, 17.386], [-4.6, 15.194, 17.196], [-8.694, 16.009, 17.797], [-9.186, 13.68, 17.896], [-9.66, 11.388, 17.433], [-6.248, 16.808, 17.909], [-3.208, 11.357, 17.783], [-11.521, 12.956, 17.441], [-8.08, 18.25, 17.38], [-4.068, 13.883, 19.897], [-4.587, 11.518, 19.88], [-5.103, 9.146, 19.774], [-1.696, 14.66, 19.817], [-5.861, 15.416, 19.865], [-6.418, 13.066, 19.888], [-6.943, 10.698, 19.84], [-3.563, 16.161, 19.415], [-7.695, 16.998, 19.858], [-8.217, 14.657, 19.892], [-8.753, 12.284, 19.843], [-5.324, 17.776, 19.845], [-10.049, 16.195, 19.886], [-10.598, 13.83, 19.851], [-11.071, 11.508, 19.508], [-3.091, 14.841, 21.939], [-3.611, 12.503, 21.939], [-4.131, 10.165, 21.939], [-4.65, 7.827, 21.939], [-4.91, 16.4, 21.939], [-5.43, 14.062, 21.939], [-5.949, 11.724, 21.939], [-6.469, 9.385, 21.939], [-6.729, 17.959, 21.939], [-7.248, 15.621, 21.939], [-7.768, 13.282, 21.939], [-8.288, 10.944, 21.939], [-9.067, 17.18, 21.939], [-9.586, 14.841, 21.939], [-10.106, 12.503, 21.939], [-4.997, 12.763, 23.995], [-5.516, 10.425, 23.995], [-2.139, 15.881, 23.995], [-2.658, 13.542, 23.995], [-6.815, 14.322, 23.995], [-7.335, 11.984, 23.995], [-7.854, 9.645, 23.995], [-4.477, 15.101, 23.995], [-8.634, 15.881, 23.995], [-9.154, 13.542, 23.995], [-9.673, 11.204, 23.995], [-6.296, 16.66, 23.995], [-3.178, 11.204, 23.995], [-11.492, 12.763, 23.995], [-8.114, 18.219, 23.995]]}, "run_times": ["search of a film's placings with PET-MAD (135 atoms): 121 s on 16 vCPUs (AMD EPYC).", "r²SCAN+rVV10 relaxation of a slab, 5 runs (60 to 135 atoms): 51 to 452 s each on 16 vCPUs (AMD EPYC).", "r²SCAN+rVV10 levels of a slab (135 atoms): 102 s on 16 vCPUs (AMD EPYC)."]}